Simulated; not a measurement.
{"molecule": "CoCp2", "what": "How bis(cyclopentadienyl)cobalt ionises, takes up an electron and breaks into ions, in the gas", "formula": "C10H10Co", "ligands": {"Cp": "cyclopentadienyl"}, "about": "Each species is calculated as one molecule in vacuum, in its lowest form found. Molecules are chosen to fill series, and some have never been made.", "series": ["The ions of MCp2, in the gas", "The ions of CoX2, in the gas", "Ions by the loss of Cp from MCp2, in the gas", "Ions by the loss of X from CoX2, in the gas"], "method": {"program": "PySCF 2.15.1, with density fitting. Our own code converges most of its orbitals, by direct minimisation, moves the atoms, and does some of its sums in a faster order.", "structures": "Relaxed in ωB97X-D3(BJ) and def2-TZVP (def2-SVP on C and H past 12 atoms), with core potentials beyond Kr, and with diffuse s and p functions for an anion. Differences of its forces gave the harmonic vibrations. Hirshfeld's charges and spins rest on spherical, spin-restricted Hartree–Fock atoms in their ground configurations, with fractional fillings.", "search": "A neutral's shapes, conformers and spins were searched with the learned potential OrbMol-v2, and then with DFT. Each ion was relaxed in its likely spins, first in def2-SVP, from the neutral's structure, from forms that the potential proposed and, with up to 8 atoms, from stretched and bent ones. It's the lowest form that any start reached, even if its bonds changed. Other isomers weren't searched for, and may lie lower.", "energies": "Differences of single points on those structures, with all electrons and scalar relativity (X2C), in x2c-TZVPPall with diffuse s, p and d functions (on H, x2c-TZVPall with a diffuse s). Each electronic state is the lowest found in ωB97X-D3(BJ), and the other methods start from it. Open shells are unrestricted, and so is a singlet where that was found to lower it. The main method is ωB97M-V, whose VV10 term is added after convergence, and B2GP-PLYP is a double hybrid. Each species has the spin that is lowest in ωB97M-V, unless all three other functionals put another lower. PBE0, and r²SCAN more so, tend to spread a hole or an extra electron too widely, which makes such ions too stable. An anion counts only if it holds its electron, in ωB97M-V and at its own structure, since the energy of one that doesn't depends on the basis.", "shared_terms": "Every method's value includes the same spin–orbit shift, from two-component X2C with Boettger's screening, in a split-valence basis, with 30% exact and 70% non-collinear Slater exchange, whose spin part is scaled where a transition metal's spin would otherwise change. In tests that scaling itself lowered a state by up to 0.14 eV (2% of an ionisation energy), and which states had it isn't recorded. The shift can also miss much of a degenerate level's lowering, which matters most in small radicals of heavy metals. Adiabatic values and thresholds are for 0 K, with the same unscaled zero-point energies. Vertical ones have none. An affinity is positive where the anion lies below the neutral.", "neutrals_whose_search_was_refined_in_PBE0-D3(BJ)_in_dft": ["CoCp2", "CoCp", "Cp"]}, "checks_against_measurements": ["On 24 measured vertical ionisation energies of transition metals' compounds (d⁰ and d¹⁰ halides and oxides, metallocenes and two carbonyls), ωB97M-V is off by a mean of 0.22 eV (2.3%), which passes the limit of 5% that was set beforehand, as do its trends. Its mean signed error is -0.7%, and its largest is 0.64 eV. Its differences between related molecules are 32% off, and 27 of the 30 that are clearly not zero have the right sign. The other methods' mean errors are PBE0-D3(BJ) 3.5% on 24, r²SCAN-D4 4.2% on 24, B2GP-PLYP-D3(BJ) 4.2% on 24, CCSD(T) 1.6% on 16.", "On 23 measured adiabatic ionisation energies of transition metals' compounds (small oxides, carbonyls, Cp compounds and three monofluorides), ωB97M-V is off by a mean of 0.22 eV (2.9%), which passes the limit of 5% that was set beforehand, as do its trends. Its mean signed error is -1.8%, and its largest is 0.68 eV. Its differences between related molecules are 16% off, and 37 of the 38 that are clearly not zero have the right sign. The other methods' mean errors are PBE0-D3(BJ) 2.4% on 23, r²SCAN-D4 2.7% on 23, B2GP-PLYP-D3(BJ) 7.1% on 23, CCSD(T) 1.7% on 14.", "On 36 measured adiabatic electron affinities of transition metals' compounds (mostly oxides and carbonyls, with only two halides), ωB97M-V is off by a mean of 0.20 eV (9.8%), which passes the limit of 12% that was set beforehand, as do its trends. It had no case like this one, so this counts as unchecked.", "On 14 measured vertical detachment energies (two thirds of them of metal halides' closed-shell anions), ωB97M-V is off by a mean of 0.13 eV (2.7%), but that is too few to judge. It gave no value for 1 more. Its mean signed error is -2.0%, and its largest is 0.22 eV. Its differences between related molecules are 17% off, and 5 of the 5 that are clearly not zero have the right sign. The other methods' mean errors are PBE0-D3(BJ) 11.1% on 14, r²SCAN-D4 15.0% on 14, B2GP-PLYP-D3(BJ) 5.4% on 14, CCSD(T) 1.2% on 14.", "On 16 measured thresholds of dissociative ionisation (of halomethanes, three hydrides and three carbonyls), ωB97M-V is off by a mean of 0.25 eV (2.1%), which passes the limit of 3% that was set beforehand, as do its trends. It had no case like this one, so this counts as unchecked.", "Vertical affinities and the other thresholds have no check of their own."], "check_of_the_search": "120 of these molecules, of up to 25 atoms, were drawn at random and calculated again from other starts, with twice the search. Of 63 main-group ones, 59 kept their ionisation energies and adiabatic affinity within 0.05 eV (about 0.5% of an ionisation energy), and in 1 a value changed by over 0.2 eV or only one search found the ion. Of 57 with a transition metal, 54 kept their ionisation energies and adiabatic affinity within 0.05 eV (about 0.5% of an ionisation energy), and in none a value changed by over 0.2 eV or only one search found the ion.", "check_in_a_second_code": "Psi4 1.11 repeated ωB97M-V's single points for 56 small molecules drawn at random, from its own first guess and with no search for the electronic state. Of 99 adiabatic ionisation energies and affinities, 88 agree within 0.02 eV (about 0.2% of an ionisation energy, or 1% of an affinity), and 9 differ by over 0.1 eV. In 8 of those Psi4's total energies are the higher, as they would be if it stopped in a higher state. The median difference is 0.3 meV. ", "doubts": ["Some of these results are doubtful; see the notes after them."], "ionisation": {"vertical_ionisation_energy": {"eV": {"ωB97M-V": 5.74, "PBE0-D3(BJ)": 5.68, "r²SCAN-D4": 5.44, "B2GP-PLYP-D3(BJ)": 4.68}, "agreement": "They agree on its sign, and span 1.06 eV (18% of ωB97M-V's).", "of_which_eV": {"spin–orbit": 0.0}}, "adiabatic_ionisation_energy": {"eV": {"ωB97M-V": 5.57, "PBE0-D3(BJ)": 5.49, "r²SCAN-D4": 5.25, "B2GP-PLYP-D3(BJ)": 4.36}, "agreement": "They agree on its sign, and span 1.21 eV (22% of ωB97M-V's).", "of_which_eV": {"zero-point": 0.13, "spin–orbit": 0.0}}, "the_ion's_relaxation_from_the_neutral's_structure_in_ωB97M-V_eV": -0.3, "the_orbital_that_is_emptied_in_ωB97M-V": {"percent_on": {"Co 3d": 54, "C 2p": 46}, "rms_radius_Å": 1.8, "without_that_electron_it_is_a": "singlet"}}, "attachment": {"vertical_electron_affinity": {"eV": {"ωB97M-V": 0.27, "PBE0-D3(BJ)": 0.32, "r²SCAN-D4": 0.23, "B2GP-PLYP-D3(BJ)": 0.51}, "agreement": "They agree on its sign, and span 0.28 eV (104% of ωB97M-V's).", "of_which_eV": {"spin–orbit": 0.0}}, "adiabatic_electron_affinity": {"eV": {"ωB97M-V": 0.84, "PBE0-D3(BJ)": 0.76, "r²SCAN-D4": 0.53, "B2GP-PLYP-D3(BJ)": 0.86}, "agreement": "They agree on its sign, and span 0.33 eV (39% of ωB97M-V's).", "of_which_eV": {"zero-point": 0.12, "spin–orbit": 0.0}}, "anion's_vertical_detachment_energy": {"eV": {"ωB97M-V": 0.86, "PBE0-D3(BJ)": 0.82, "r²SCAN-D4": 1.03, "B2GP-PLYP-D3(BJ)": 1.33}, "agreement": "They agree on its sign, and span 0.51 eV (59% of ωB97M-V's).", "of_which_eV": {"spin–orbit": -0.01}}, "the_ion's_relaxation_from_the_neutral's_structure_in_ωB97M-V_eV": -0.45, "the_extra_electron's_orbital_in_the_relaxed_anion_in_ωB97M-V": {"percent_on": {"Co 3d": 89, "C 2p": 9}, "rms_radius_Å": 1.1, "without_that_electron_it_is_a": "quartet"}}, "breaking": {"a_threshold_is": "The least energy that an electron has to bring, for two parts at rest in their lowest forms. An ion can appear later than that, since no barrier or rate of breaking is calculated, and attachment happens only at the molecule's resonances, which aren't calculated either. A negative threshold means that the step gives out energy. To break a bond into neutrals or an ion pair, an electron usually has to excite the molecule first, which can take several eV more than the energy given. Only the breaks that are listed were calculated, and another, such as one within a ligand or the loss of H2 or HX, may need less.", "breaks": [{"parts": [{"species": "CoCp", "name": "(cyclopentadienyl)cobalt", "spins": {"CoCp": "triplet", "CoCp⁺": "quartet", "CoCp⁻": "quartet"}, "in_ωB97M-V_eV": {"adiabatic ionisation energy": 6.74, "adiabatic electron affinity": 0.65}}, {"species": "Cp", "name": "cyclopentadienyl radical", "spins": {"Cp": "doublet", "Cp⁺": "triplet", "Cp⁻": "singlet"}, "in_ωB97M-V_eV": {"adiabatic ionisation energy": 8.32, "adiabatic electron affinity": 1.78}}], "thresholds": [{"bond dissociation energy at 0 K": "CoCp2 → CoCp + Cp", "eV": {"ωB97M-V": 3.51, "PBE0-D3(BJ)": 3.52, "r²SCAN-D4": 3.98, "B2GP-PLYP-D3(BJ)": 3.66}, "agreement": "They agree on its sign, and span 0.47 eV (13% of ωB97M-V's).", "of_which_eV": {"zero-point": -0.22, "spin–orbit": 0.0}}, {"dissociative ionisation": "e⁻ + CoCp2 → CoCp⁺ + Cp + 2 e⁻", "eV": {"ωB97M-V": 10.25, "PBE0-D3(BJ)": 10.16, "r²SCAN-D4": 10.7, "B2GP-PLYP-D3(BJ)": 10.72}, "agreement": "They agree on its sign, and span 0.56 eV (5% of ωB97M-V's).", "of_which_eV": {"zero-point": -0.17, "spin–orbit": 0.0}, "dissociation_energy_of_CoCp2⁺_into_these_in_ωB97M-V_eV": 4.68}, {"dissociative ionisation": "e⁻ + CoCp2 → CoCp + Cp⁺ + 2 e⁻", "eV": {"ωB97M-V": 11.83, "PBE0-D3(BJ)": 11.76, "r²SCAN-D4": 12.18, "B2GP-PLYP-D3(BJ)": 11.85}, "agreement": "They agree on its sign, and span 0.42 eV (4% of ωB97M-V's).", "of_which_eV": {"zero-point": -0.14, "spin–orbit": 0.0}, "dissociation_energy_of_CoCp2⁺_into_these_in_ωB97M-V_eV": 6.26}, {"dissociative attachment": "e⁻ + CoCp2 → CoCp⁻ + Cp", "eV": {"ωB97M-V": 2.86, "PBE0-D3(BJ)": 2.71, "r²SCAN-D4": 2.98, "B2GP-PLYP-D3(BJ)": 2.88}, "agreement": "They agree on its sign, and span 0.27 eV (9% of ωB97M-V's).", "of_which_eV": {"zero-point": -0.28, "spin–orbit": 0.0}, "dissociation_energy_of_CoCp2⁻_into_these_in_ωB97M-V_eV": 3.7}, {"dissociative attachment": "e⁻ + CoCp2 → CoCp + Cp⁻", "eV": {"ωB97M-V": 1.73, "PBE0-D3(BJ)": 1.79, "r²SCAN-D4": 2.29, "B2GP-PLYP-D3(BJ)": 1.83}, "agreement": "They agree on its sign, and span 0.56 eV (32% of ωB97M-V's).", "of_which_eV": {"zero-point": -0.21, "spin–orbit": 0.0}, "dissociation_energy_of_CoCp2⁻_into_these_in_ωB97M-V_eV": 2.57}, {"ion pair": "e⁻ + CoCp2 → CoCp⁺ + Cp⁻ + e⁻", "eV": {"ωB97M-V": 8.47, "PBE0-D3(BJ)": 8.43, "r²SCAN-D4": 9.02, "B2GP-PLYP-D3(BJ)": 8.88}, "agreement": "They agree on its sign, and span 0.59 eV (7% of ωB97M-V's).", "of_which_eV": {"zero-point": -0.16, "spin–orbit": 0.0}}]}], "notes": ["In ωB97M-V the lowest dissociative ionisation here is e⁻ + CoCp2 → CoCp⁺ + Cp + 2 e⁻, at 10.25 eV. It's the lowest in the other methods too.", "In ωB97M-V the lowest dissociative attachment here is e⁻ + CoCp2 → CoCp + Cp⁻, at 1.73 eV. It's the lowest in the other methods too."]}, "structures": [{"species": "CoCp2", "spin": "doublet", "⟨S²⟩_in_ωB97M-V": 0.77, "spins_relaxed": ["doublet", "quartet"], "electronic_energies_of_other_low_spins_over_this_one_eV": {"quartet": {"ωB97M-V": 0.12, "PBE0-D3(BJ)": 0.15, "r²SCAN-D4": 0.57, "B2GP-PLYP-D3(BJ)": 0.55}}, "in_ωB97X-D3(BJ)": {"parts": [{"part": "Co", "count": 1, "Hirshfeld_charge_e": 0.12, "Hirshfeld_spin": 0.85}, {"part": "Cp", "count": 2, "distances_Å": {"Co–C": [2.081, 2.082, 2.13, 2.131, 2.142]}, "Hirshfeld_charge_e": -0.06, "Hirshfeld_spin": 0.08}], "angles_degrees": {"Cp–Co–Cp": [180]}, "zero_point_energy_eV": 4.588, "atoms_Å": "Co 0.000 0.000 0.000; C 1.239 0.304 1.707; C 1.980 -0.344 0.704; C 1.967 0.498 -0.466; C 1.290 1.704 -0.147; C 0.761 1.549 1.163; H 1.013 -0.085 2.699; H 2.440 -1.330 0.772; H 2.447 0.265 -1.417; H 1.108 2.540 -0.821; H 0.141 2.273 1.692; C -1.239 -0.305 -1.707; C -0.760 -1.550 -1.162; C -1.290 -1.704 0.148; C -1.968 -0.497 0.465; C -1.980 0.345 -0.704; H -1.013 0.083 -2.700; H -0.142 -2.275 -1.691; H -1.110 -2.540 0.822; H -2.446 -0.263 1.417; H -2.438 1.331 -0.774"}}, {"species": "CoCp2⁺", "spin": "singlet", "spins_relaxed": ["singlet", "triplet", "quintet"], "starts_relaxed": {"by the learned potential": 48, "by DFT": 5}, "in_ωB97X-D3(BJ)": {"parts": [{"part": "Co", "count": 1, "Hirshfeld_charge_e": 0.19}, {"part": "Cp", "count": 2, "distances_Å": {"Co–C": [2.03, 2.03, 2.031, 2.031, 2.031]}, "Hirshfeld_charge_e": 0.41}], "angles_degrees": {"Cp–Co–Cp": [180]}, "zero_point_energy_eV": 4.72, "atoms_Å": "Co 0.000 0.000 0.000; C 1.133 0.265 1.664; C 1.886 -0.391 0.643; C 1.913 0.462 -0.502; C 1.177 1.644 -0.189; C 0.695 1.523 1.150; H 0.900 -0.141 2.648; H 2.327 -1.385 0.712; H 2.378 0.232 -1.460; H 0.982 2.475 -0.866; H 0.068 2.245 1.672; C -1.134 -0.263 -1.664; C -0.695 -1.521 -1.152; C -1.175 -1.645 0.187; C -1.912 -0.464 0.502; C -1.887 0.390 -0.642; H -0.901 0.145 -2.647; H -0.068 -2.242 -1.676; H -0.980 -2.477 0.863; H -2.376 -0.236 1.461; H -2.329 1.384 -0.708"}}, {"species": "CoCp2⁻", "spin": "triplet", "⟨S²⟩_in_ωB97M-V": 2.03, "spins_relaxed": ["singlet", "triplet"], "starts_relaxed": {"by the learned potential": 28, "by DFT": 3}, "in_ωB97X-D3(BJ)": {"parts": [{"part": "Co", "count": 1, "Hirshfeld_charge_e": 0.08, "Hirshfeld_spin": 1.78}, {"part": "Cp", "count": 2, "distances_Å": {"Co–C": [2.264, 2.264, 2.265, 2.265, 2.265]}, "Hirshfeld_charge_e": -0.54, "Hirshfeld_spin": 0.11}], "angles_degrees": {"Cp–Co–Cp": [180]}, "zero_point_energy_eV": 4.468, "atoms_Å": "Co 0.000 0.000 0.000; C -2.054 0.160 0.940; C -1.099 0.692 1.855; C -0.211 -0.360 2.226; C -0.617 -1.542 1.540; C -1.755 -1.220 0.744; H -2.867 0.714 0.467; H -1.054 1.724 2.207; H 0.634 -0.274 2.913; H -0.137 -2.520 1.608; H -2.301 -1.909 0.097; C 1.192 1.601 -1.070; C 0.240 1.065 -1.985; C 0.541 -0.315 -2.177; C 1.680 -0.632 -1.381; C 2.082 0.552 -0.697; H 1.231 2.632 -0.714; H -0.580 1.615 -2.453; H -0.008 -1.008 -2.818; H 2.157 -1.611 -1.306; H 2.922 0.638 -0.004"}}], "notes_on_the_results": {"doubts": ["The double hybrid lies 0.88 eV outside the other functionals' range for the adiabatic ionisation energy (and over 0.6 eV for the vertical ionisation energy). Either side may be wrong, as where one determinant describes a species badly.", "The quartet of CoCp2 lies too close to its doublet to be sure of its spin.", "CoCp⁻ keeps 1 imaginary mode, of up to 175i cm⁻¹, which pushing the atoms that way didn't remove."]}, "run_times": ["ωB97X-D3(BJ) relaxations of a neutral species, with its vibrations, and its single points in four functionals and with spin–orbit coupling, and its ions at that structure, its Hartree–Fock orbitals and its dipole in small fields, in PySCF (21 atoms): 3,429 s on 16 vCPUs (Intel Xeon).", "search over the ions' shapes, conformers and spins, with the learned potential OrbMol-v2, 3 runs (10 to 21 atoms): 28 to 214 s each on 4 vCPUs (AMD EPYC).", "ωB97X-D3(BJ) relaxations of a cation, with its vibrations, and its single points in four functionals and with spin–orbit coupling, in PySCF (21 atoms): 1,312 s on 16 vCPUs (AMD EPYC).", "ωB97X-D3(BJ) relaxations of an anion, with its vibrations, and its single points in four functionals and with spin–orbit coupling, in PySCF (21 atoms): 2,243 s on 16 vCPUs (AMD EPYC).", "ωB97X-D3(BJ) relaxations of a neutral species, with its vibrations, and its single points in four functionals and with spin–orbit coupling, and its ions at that structure, its Hartree–Fock orbitals and its dipole in small fields, in PySCF (11 atoms): 3,875 s on 8 vCPUs (Intel Xeon).", "ωB97X-D3(BJ) relaxations of a cation, with its vibrations, and its single points in four functionals and with spin–orbit coupling, in PySCF (11 atoms): 2,150 s on 8 vCPUs (Intel Xeon).", "ωB97X-D3(BJ) relaxations of an anion, with its vibrations, and its single points in four functionals and with spin–orbit coupling, in PySCF (11 atoms): 4,052 s on 8 vCPUs (Intel Xeon).", "ωB97X-D3(BJ) relaxations of a neutral species, with its vibrations, and its single points in four functionals and with spin–orbit coupling, and its ions at that structure, its Hartree–Fock orbitals and its dipole in small fields, in PySCF (10 atoms): 519 s on 4 vCPUs (AMD EPYC).", "ωB97X-D3(BJ) relaxations of a cation, with its vibrations, and its single points in four functionals and with spin–orbit coupling, in PySCF (10 atoms): 537 s on 4 vCPUs (AMD EPYC).", "ωB97X-D3(BJ) relaxations of an anion, with its vibrations, and its single points in four functionals and with spin–orbit coupling, in PySCF (10 atoms): 441 s on 4 vCPUs (AMD EPYC)."]}